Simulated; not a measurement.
{"formula": "ThAs8O18", "space_group": "C2/c", "property": "orbital make-up of the electronic states", "method": {"name": "r²SCAN, with Löwdin's projections of the states", "program": "our DFT code", "known_error": "In our tests on 61 crystals, our DFT code and VASP agreed within 0.05 eV on a centre and 1 point on a share nine times in ten, but another choice of orbitals often changes a share by 10 to 60% of itself, and typically moves a centre by 0.1 eV, or by 0.3 for an early metal's d and 0.7 for a metal's p."}, "notes": ["Our DFT code projects the states on free atoms' orbitals, made orthogonal by Löwdin's method, and our own script averages over energy, so counts and shares are approximate.", "A shell's centre is the mean energy of the middle 80% of its filled states, over all its element's atoms, and its marks are the means around their 10% and 90% points. Its count includes its share of the bonds, so a formally empty shell has one too.", "What a shell has below the lowest energy that is counted, as in the 2s bands of N, O and F, is left out, so its count can be short.", "Energies are from the valence-band top, and states are counted down to −12 eV, or −17 for As 4s. A shell may have gaps between its marks, so its centre is a mean and needn't be a level. Weight in a distant band can pull a mark far out, and the centre too.", "The shares of the highest filled and the lowest empty state are means over any states that are degenerate with them. Those within 0.3 eV can differ, since a flatter band nearby can outweigh that state.", "In reality the 5f states of Th are much changed by spin–orbit coupling and by correlation, which are left out, so their figures are only a rough guide.", "The rest of the states lies in shells that aren't named, such as most elements' outer s, or in no orbital, as between the atoms. Most metals' empty p shells aren't projected on, so their neighbours' counts and shares take in part of that weight.", "The d shell of Th is wide enough to take in part of the neighbours' states, so its weight in the filled states can be too high.", "The f shell of Th is empty in the free atom, so its count is mixed in from other states, and its weight in the filled states depends much on the projection.", "r²SCAN puts the empty f levels of Th too low, so their share of the lowest empty states can be too high.", "These states are calculated without spin–orbit coupling, which would split Th 5f and Th 6d.", "The remaining notes are on the crystal's structure and ground state.", "The gap in r²SCAN is typically 20 to 30% too narrow, by our tests."], "structure": {"cell": {"a": 18.35, "b": 5.23, "c": 17.497, "beta": 99.5}, "sites": [["Th", "4e", 0, 0.2175, 0.25], ["As", "8f", 0.001, 0.276, 0.5929], ["As", "8f", 0.1227, 0.3198, 0.4832], ["As", "8f", 0.1503, 0.2859, 0.7765], ["As", "8f", 0.1899, 0.3592, 0.1388], ["O", "8f", 0.033, 0.0302, 0.8648], ["O", "8f", 0.041, 0.4872, 0.1483], ["O", "8f", 0.0643, 0.1506, 0.5404], ["O", "8f", 0.07, 0.3838, 0.9774], ["O", "8f", 0.0992, 0.486, 0.3074], ["O", "8f", 0.1056, 0.0351, 0.7342], ["O", "8f", 0.1914, 0.4252, 0.5599], ["O", "8f", 0.2084, 0.4016, 0.716], ["O", "8f", 0.2117, 0.1964, 0.8575]], "relaxed_in": "r²SCAN", "starting_structure": "a measured one from the Crystallography Open Database"}, "values": {"filled_shells": {"Th 6d": {"electrons_per_atom": 1.3, "centre_eV": -3.74, "lower_mark_eV": -6.8, "upper_mark_eV": -1.6}, "Th 5f": {"electrons_per_atom": 0.6, "centre_eV": -2.27, "lower_mark_eV": -5.5, "upper_mark_eV": -0.8}, "As 4s": {"electrons_per_atom": 1.0, "centre_eV": -7.41, "lower_mark_eV": -11.3, "upper_mark_eV": -0.6}, "As 4p": {"electrons_per_atom": 1.4, "centre_eV": -4.35, "lower_mark_eV": -7.3, "upper_mark_eV": -0.9}, "O 2p": {"electrons_per_atom": 4.9, "centre_eV": -2.8, "lower_mark_eV": -6.9, "upper_mark_eV": -0.8}}, "shares_within_0.3_eV_of_the_valence_band_top_percent": {"O 2p": 63, "As 4p": 18, "As 4s": 17, "the rest": 2}, "shares_within_0.3_eV_of_the_conduction_band_bottom_percent": {"As 4p": 40, "O 2p": 19, "As 4s": 18, "Th 5f": 4, "Th 6d": 3, "the rest": 17}, "shares_of_the_highest_filled_state_percent": {"O 2p": 68, "As 4s": 15, "As 4p": 15, "the rest": 2}, "shares_of_the_lowest_empty_state_percent": {"As 4p": 34, "As 4s": 21, "O 2p": 19, "Th 6d": 7, "Th 5f": 3, "the rest": 15}}, "ground_state": {"method": "r²SCAN", "program": "our DFT code", "energy_above_hull_meV_per_atom": 0, "magnetic_order": "none"}, "run_times": {"this_property": ["Our DFT code, r²SCAN single point with density of states (54 atoms, 75 k-points, 484-point k-mesh for the density of states): 7.4 min on 16 vCPUs (AMD EPYC)."]}}